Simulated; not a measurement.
{"formula": "YTaON2", "space_group": "Pnma", "property": "band gap", "method": {"name": "HSE06, without phonons or spin–orbit coupling, but for the values that name the coupling", "program": "dft", "known_error": "In our tests on 25 oxides of early transition metals to which it gave 2 to 4 eV, HSE06 missed the measured gap, mostly an edge of absorption, by 0.4 eV on average, and was usually too wide."}, "notes": ["The change that spin–orbit coupling makes to the gap is from HSE06 made self-consistent with it."], "values": {"band_gap_eV": 2.1, "gap_type": "direct", "valence_top_at": "Γ", "conduction_bottom_at": "Γ", "least_direct_gap_eV": 2.1, "band_gap_with_spin_orbit_eV": 1.96, "least_direct_gap_with_spin_orbit_eV": 1.96}, "measured": ["Measured on YTaN2O (alloy, Pnma): band gap 2.1 eV (diffuse reflectance)."], "structure": {"cell": {"a": 5.697, "b": 7.809, "c": 5.507}, "sites": [["Y", "4c", 0.0545, 0.25, 0.4768], ["Ta", "4a", 0, 0, 0], ["O", "4c", 0.4642, 0.25, 0.6137], ["N", "8d", 0.2087, 0.5588, 0.7078]], "relaxed_in": "r²SCAN", "starting_structure": "a calculated one from the Open Quantum Materials Database"}, "ground_state": {"method": "r²SCAN", "program": "dft", "energy_above_hull_meV_per_atom": 51, "band_gap_eV": 1.46, "band_gap_with_spin_orbit_eV": 1.3, "magnetic_order": "none"}, "notes_on_the_results": {"notes": ["The remaining notes are on the crystal's structure and ground state.", "Another structure of this formula, one built by analogy with a form of LaTaON₂, in space group P1, lies 48 meV per atom below the crystal."]}, "run_times": {"this_property": ["HSE06 single point with band energies (20 atoms, 64 k-points, bands at 3 k-points): 37 s on 16 vCPUs (Intel Xeon).", "HSE06 single point (20 atoms, 3×3×3 k-mesh): 14 s on 16 vCPUs (Intel Xeon).", "HSE06+SOC single point (20 atoms, 3×3×3 k-mesh): 2.6 min on 16 vCPUs (Intel Xeon).", "Together these used 56 vCPU-minutes."]}}